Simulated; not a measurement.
{"what": "The passage of one Cr atom through monolayer 1T-HfSe₂ with no defect.", "series": ["Metals through monolayer 1T-HfSe₂ with no defect (the metal changes)", "Cr through openings in monolayer 1T-HfSe₂ (the opening changes)", "Cr through sheets with no defect (the sheet changes)"], "method": "Plane-wave PAW DFT in our DFT code, with a smooth cutoff about 480 eV, Gaussian smearing of 0.01 eV, a dipole correction and a search for lower electronic states at each minimum and top. Structures, and every value that names no other method, are from r²SCAN+rVV10 on Γ alone, at its own lattice constant. The values of HSE06+rVV10, rev-vdW-DF2, RPBE are single points at those structures, and not their own minima or saddles. HSE06's rVV10 has our DFT code's own fitted damping. RPBE has no dispersion. Each value under energies includes the change that r²SCAN+rVV10 gave on a Γ-centred 3×3 k-mesh. The periodic cell is neutral, with one guest, and the sheet free-standing, with no substrate, metal film or field. Energies are static, with no zero-point or thermal terms, and with collinear spin and no spin–orbit coupling.", "search": "The learned potential PET-MAD-S 1.6 proposed the structures: it dropped the atom on up to ten spots of each face (or of one, where they're alike) and put it at 16 random places in the sheet, all within 2.5 Å of the cell's middle, and relaxed 8 ways through, of which 3 had their minima relaxed in DFT. The minima and tops given here were then relaxed in r²SCAN+rVV10, with every atom free and the cell fixed, the tops by a climbing elastic band. The atom was also dropped on any of the usual sites that those lacked in r²SCAN+rVV10 itself. The path is the lowest over all those hops, which may be joined through copies by symmetry. Hops that looked far lower than the highest weren't climbed. No path was tried on which the atom stays behind in place of one of the sheet's, so a lower route may exist.", "lab_check": "The barriers are unchecked, as we found no measured one for a metal's passage through a known opening. Against related measurements, mostly on supported sheets or bulk crystals, r²SCAN+rVV10 missed two of our marks. Taking a top under the free atom's energy plus 0.3 eV as passable, it gave 4 of 5 reported outcomes (3 of them inferred with DFT's help), but not the only one that was blocked, Au at bilayer silica. For K on graphene it gave a binding 46% (0.46 eV) stronger, and a height just over 7% lower, than those on graphite, against marks of 25% and 7%. It met our marks on 6 bond lengths in graphene's holes (1.2% off on average; 4 are EXAFS fits of N-doped carbon powders) and on adatoms' sites and magnetism (5 of 6 right, but not Co's site).", "known_errors": "The search can miss a lower path or minimum. A second one, with other random starts and twice the effort, moved 5 of 58 random cases' barriers by over 0.1 eV: one down by 0.4 eV (53%), and four up by 8 to 14%. Another learned potential led DFT to a barrier over 0.1 eV lower in 2 of 27 (by 4 to 5%), and to such a deeper minimum in 1 of 28 (by 7% of its binding). Cells about twice as large moved 10 barriers by 0.05 eV on average (1.5% of their mean, but 45% of the smallest), and their binding energies by up to 7%, though the cases that depend most on the k-mesh weren't among them. In 4 cases VASP, on the same structures, differed by up to 0.02 eV in the barrier (at most 8%) and up to 0.13 eV in the binding energy (29% of that one).", "definitions": "A minimum counts if the guest has pulled none of the sheet's atoms from its place, or else only where no other was found. A landing is the lowest such one that an atom dropped from that side relaxed into, which can lie within the sheet, or at which the proposed paths stopped at over 2.1 Å from the middle on that side, if the way from there has the same top. A barrier is the path's top over that landing, so it leaves out the energy to get away again afterwards. The binding energy is the free atom's and the empty sheet's, less that of the deepest minimum that counts, which needn't lie on the path. A height is over the sheet's middle plane, as that lies about the atom. The solid metal is antiferromagnetic bcc Cr.", "doubts": ["Some of these results are doubtful; see the notes after them."], "empty_sheet": {"cell": "Hf16Se32", "unstrained_lattice_constant_A": 3.755, "faces_are_alike": true, "widest_straight_channel_radius_to_the_nuclei_A": 1.24, "cell_moment_muB": {"r²SCAN+rVV10": 0.0, "HSE06+rVV10": 0.0, "rev-vdW-DF2": 0.0, "RPBE": 0.0}, "highest_filled_and_lowest_empty_level_from_the_upper_vacuum_eV": {"r²SCAN+rVV10": [-5.88, -4.96], "HSE06+rVV10": [-6.13, -4.84]}}, "free_atom_moment_muB": {"r²SCAN+rVV10": 6.0, "HSE06+rVV10": 6.0, "rev-vdW-DF2": 6.0, "RPBE": 6.0}, "energies": {"barrier_from_above_eV": {"r²SCAN+rVV10": 2.76, "HSE06+rVV10": 2.82, "rev-vdW-DF2": 2.35, "RPBE": 2.36}, "binding_energy_eV": {"r²SCAN+rVV10": 2.18, "HSE06+rVV10": 2.04, "rev-vdW-DF2": 2.43, "RPBE": 1.89}, "top_over_the_free_atom_eV": {"r²SCAN+rVV10": 0.58, "HSE06+rVV10": 0.79, "rev-vdW-DF2": -0.07, "RPBE": 0.47}, "deepest_minimum_over_the_solid_metal_eV": {"r²SCAN+rVV10": 1.57}, "top_over_the_solid_metal_eV": {"r²SCAN+rVV10": 4.33}}, "agreement": {"barrier_from_above": "The 4 functionals span 0.47 eV (17% of r²SCAN+rVV10's value), and agree on the sign.", "binding_energy": "The 4 functionals span 0.54 eV (25% of r²SCAN+rVV10's value), and agree on the sign.", "top_over_the_free_atom": "The 4 functionals span 0.86 eV (148% of r²SCAN+rVV10's value), and differ in sign."}, "rates": {"about": "log₁₀ of the passages a second of an atom at the upper landing, by Arrhenius's law with an assumed, and not calculated, attempt frequency of 10¹³ per second. It leaves out getting away on the far side, and the atom's leaving by easier ways.", "at_100_C": {"r²SCAN+rVV10": -24.3, "HSE06+rVV10": -25.1, "rev-vdW-DF2": -18.7, "RPBE": -18.9, "spread_in_decades": 6.3}, "at_400_C": {"r²SCAN+rVV10": -7.7, "HSE06+rVV10": -8.1, "rev-vdW-DF2": -4.6, "RPBE": -4.7, "spread_in_decades": 3.5}}, "landing_from_above": {"height_A": 2.34, "nearest_neighbours_A": {"Se": [2.43, 2.43, 2.43], "Hf": [3.23, 3.25, 3.28]}, "guest_hirshfeld_moment_muB": 4.03, "guest_bader_charge_e": 0.89, "largest_move_of_a_sheet_atom_A": 0.15, "cell_moment_muB": {"r²SCAN+rVV10": 4.0, "HSE06+rVV10": 4.0, "rev-vdW-DF2": 4.0, "RPBE": 4.0}, "highest_filled_and_lowest_empty_level_from_the_upper_vacuum_eV": {"r²SCAN+rVV10": [-4.8, -4.71], "HSE06+rVV10": [-4.85, -4.6]}}, "top_of_the_path": {"height_A": -0.2, "nearest_neighbours_A": {"Se": [2.42, 2.61, 2.69], "Hf": [2.59, 2.75, 2.92]}, "guest_hirshfeld_moment_muB": 3.83, "guest_bader_charge_e": 0.73, "sheet_bonds_opened": ["Hf–Se from 2.67 to 3.76 Å", "Hf–Se from 2.67 to 4.78 Å"], "largest_move_of_a_sheet_atom_A": 1.21, "cell_moment_muB": {"r²SCAN+rVV10": 4.0, "HSE06+rVV10": 4.0, "rev-vdW-DF2": 4.0, "RPBE": 4.0}, "about_the_moments": "On the finer k-mesh r²SCAN+rVV10 gives the cell 4.22 μB, so these moments, and the splitting of any levels, come partly from the coarser one.", "highest_filled_and_lowest_empty_level_from_the_upper_vacuum_eV": {"r²SCAN+rVV10": [-5.02, -4.87], "HSE06+rVV10": [-5.08, -4.75]}, "energy_of_bending_the_sheet_alone_eV": 2.84}, "path": {"about": "From above to below, in r²SCAN+rVV10, without the finer mesh. Energies count from the landing from above, and the images' include the smearing's entropy.", "steps": [{"minimum_eV": 0.0, "height_A": 2.34, "nearest_neighbours_A": {"Se": [2.43, 2.43, 2.43], "Hf": [3.23, 3.25, 3.28]}}, {"hop": "climbed", "top_eV": 2.3, "images_height_A": [2.38, 1.19, 1.05, 0.71, -0.2, -0.88, -1.17, -1.64, -2.34], "images_eV": [0.01, 0.51, 0.9, 1.55, 2.3, 1.73, 0.86, 0.52, 0.0], "images_cell_moment_muB": [4.0, 4.0, 4.0, 4.0, 4.0, 4.0, 4.0, 4.0, 4.0]}, {"minimum_eV": 0.0, "height_A": -2.34, "nearest_neighbours_A": {"Se": [2.43, 2.43, 2.43], "Hf": [3.23, 3.25, 3.28]}}], "higher_paths_tops_eV": [2.35, 2.5]}, "structures": {"about": "Cartesian positions in Å, from r²SCAN+rVV10, of the guest and of 24 of the sheet's atoms about its way.", "cell": [[15.019, 0.0, 0.0], [-7.51, 13.007, 0.0], [0.0, 0.0, 17.0]], "empty": ["Hf -0.94 1.63 0.00", "Se 0.94 0.54 1.56", "Se -0.94 -0.54 -1.55", "Se -0.94 3.79 1.56", "Se -2.82 2.71 -1.56", "Hf 2.82 -4.88 0.00", "Hf 0.94 -1.63 0.00", "Se 2.82 -2.71 1.55", "Se 0.94 -3.79 -1.56", "Hf 2.81 1.63 0.00", "Se 4.69 0.54 1.56", "Se 2.82 -0.54 -1.56", "Hf 0.94 4.88 0.00", "Se 2.82 3.79 1.55", "Se 0.94 2.71 -1.56", "Hf 4.69 -1.62 0.00", "Se -4.69 -2.71 1.56", "Hf -4.69 1.62 0.00", "Se -2.82 0.54 1.56", "Se -4.69 -0.54 -1.56", "Hf -0.94 -4.88 0.00", "Hf -2.82 -1.62 0.00", "Se -0.94 -2.71 1.56", "Se -2.82 -3.79 -1.55"], "landing_from_above": ["Cr 2.80 -0.54 2.41", "Hf -0.98 1.65 -0.07", "Se 0.82 0.61 1.61", "Se -0.93 -0.56 -1.56", "Se -0.95 3.79 1.55", "Se -2.84 2.72 -1.59", "Hf 2.82 -4.94 -0.06", "Hf 0.90 -1.64 0.04", "Se 2.83 -2.84 1.61", "Se 0.92 -3.77 -1.54", "Hf 2.81 1.67 0.03", "Se 4.80 0.60 1.61", "Se 2.80 -0.54 -1.46", "Hf 0.93 4.88 0.01", "Se 2.82 3.81 1.58", "Se 0.96 2.71 -1.56", "Hf 4.73 -1.65 0.00", "Se -4.69 -2.71 1.56", "Hf -4.68 1.62 -0.01", "Se -2.82 0.55 1.55", "Se -4.70 -0.55 -1.56", "Hf -0.94 -4.88 0.00", "Hf -2.82 -1.62 0.00", "Se -0.95 -2.72 1.59", "Se -2.82 -3.79 -1.56"], "top_of_the_path": ["Cr -0.20 -0.55 -0.26", "Hf -1.29 1.94 -0.72", "Se 0.99 0.40 1.85", "Se -1.45 -0.26 -2.31", "Se -1.01 3.66 1.28", "Se -3.18 3.00 -1.96", "Hf 2.92 -5.03 0.22", "Hf 1.53 -2.02 0.98", "Se 3.37 -3.07 2.20", "Se 1.12 -3.65 -1.13", "Hf 2.75 1.54 0.28", "Se 4.78 0.55 1.76", "Se 2.69 -0.77 -1.05", "Hf 0.94 4.86 -0.10", "Se 2.74 3.84 1.62", "Se 1.10 2.61 -1.58", "Hf 4.90 -1.68 0.24", "Se -4.60 -2.62 1.35", "Hf -4.86 1.69 -0.17", "Se -2.73 0.64 1.09", "Se -4.96 -0.45 -1.83", "Hf -0.93 -4.88 0.05", "Hf -2.94 -1.50 -0.52", "Se -1.06 -2.50 1.38", "Se -2.71 -3.87 -1.68"]}, "notes_on_the_results": {"doubts": ["The finer k-mesh moved r²SCAN+rVV10's barrier from 2.30 to 2.76 eV, so it probably depends on the cell's size too. On that mesh the guest leaves a band partly filled, which at this coverage costs an energy that a lone atom wouldn't pay."]}, "run_times": ["relaxation with r²SCAN+rVV10 in our DFT code (3 atoms): 8 s on 8 vCPUs (AMD EPYC).", "starting structures, relaxed by the learned potential PET-MAD-S 1.6 (48 atoms): 27 s on 4 vCPUs (AMD EPYC).", "r²SCAN+rVV10 relaxations in our DFT code, with searches for lower electronic states, 9 runs (48 to 49 atoms): 54 to 647 s each on 16 vCPUs (AMD EPYC, Intel Xeon).", "a search for resting places and paths, by the learned potential PET-MAD-S 1.6 (49 atoms): 209 s on 8 vCPUs (AMD EPYC).", "r²SCAN+rVV10 climbing elastic band in our DFT code, with a search for lower electronic states at its top, 4 runs (49 atoms): 743 to 1,482 s each on 16 vCPUs (AMD EPYC, Intel Xeon).", "single points in our DFT code, with searches for lower electronic states, by r²SCAN+rVV10, rev-vdW-DF2, RPBE, 4 runs (1 to 49 atoms): 35 to 813 s each on 16 vCPUs (AMD EPYC, Intel Xeon).", "HSE06+rVV10 single point in our DFT code, started from r²SCAN+rVV10's, with searches for lower electronic states, 4 runs (1 to 49 atoms): 17 to 42 s each on one H200.", "single points in our DFT code, with searches for lower electronic states, by r²SCAN+rVV10 (48 atoms): 80 s on 16 vCPUs (Intel Xeon).", "r²SCAN+rVV10 relaxation of the solid metal in our DFT code (2 atoms): 10 s on 8 vCPUs (AMD EPYC)."]}